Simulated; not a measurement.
{"formula": "CuMgInTe3", "space_group": "Cm", "property": "infrared spectrum", "method": {"name": "r²SCAN+rVV10, from the harmonic vibrations at Γ and the Born charges, with the response to a field in r²SCAN", "program": "dft", "known_error": "In our tests of r²SCAN on 200 measured infrared and Raman lines of 41 crystals, half of the frequencies were within 1.6% and nine in ten within 7%, soft ones worst, but no intensity was compared with a measurement."}, "notes": ["By symmetry, the optical modes are 10A′ + 5A″, seen in both Raman and infrared spectra.", "Only a few kinds of bond are examined in naming a mode's motion, so it may also stretch others.", "The lines are at their harmonic, transverse frequencies. Stability away from Γ wasn't calculated. Intensities are areas, averaged over directions and for a mole of the formula as it's written. A relative one has the largest as 100. Brackets give the direction of the field that is absorbed. Only the main shares of the kinetic energy are given.", "The values leave out spin–orbit coupling.", "The remaining notes are on the crystal's structure and ground state.", "r²SCAN+rVV10 puts Cu's and Ag's filled d levels too high, so such a compound's gap is typically 0.6 to 1.1 eV too narrow, and can close.", "With spin–orbit coupling a gap in r²SCAN+rVV10 is usually too narrow, so it needn't be nearer the real one than the gap without."], "caution": "Some of these results are doubtful; see the notes after them.", "structure": {"cell": {"a": 14.748, "b": 4.443, "c": 6.277, "beta": 115.18}, "sites": [["Cu", "2a", 0, 0, 0], ["Mg", "2a", 0.3384, 0, 0.3245], ["In", "2a", 0.6631, 0, 0.6373], ["Te", "2a", 0.1572, 0, 0.9131], ["Te", "2a", 0.4985, 0, 0.2042], ["Te", "2a", 0.8448, 0, 0.5957]], "relaxed_in": "r²SCAN+rVV10", "starting_structure": "a calculated one, made by putting other elements into a structure from the Materials Project or the Crystallography Open Database and relaxing it with the learned potential PET-OMat"}, "values": {"infrared_active_lines": 15, "strongest_line_cm-1": 265, "its_intensity_km_per_mol": 219, "total_intensity_km_per_mol": 929, "highest_polar_longitudinal_frequency_cm-1": 279, "lines": [{"frequency_cm-1": 44, "symmetry": "A″ (∥ b)", "relative_intensity": 0, "raman_active": true, "kinetic_energy": "Te 60%, Cu 27%"}, {"frequency_cm-1": 49, "symmetry": "A″ (∥ b)", "relative_intensity": 1, "raman_active": true, "kinetic_energy": "Te 65%, In 25%"}, {"frequency_cm-1": 70, "symmetry": "A′ (⊥ b)", "relative_intensity": 0, "raman_active": true, "kinetic_energy": "Te 53%, In 23%, Cu 20%"}, {"frequency_cm-1": 72, "symmetry": "A′ (⊥ b)", "relative_intensity": 1, "raman_active": true, "kinetic_energy": "Te 56%, Cu 21%, In 17%"}, {"frequency_cm-1": 117, "symmetry": "A′ (⊥ b)", "relative_intensity": 0, "raman_active": true, "kinetic_energy": "Te 92%"}, {"frequency_cm-1": 127, "symmetry": "A′ (⊥ b)", "relative_intensity": 3, "raman_active": true, "kinetic_energy": "Te 76%, Cu 17%"}, {"frequency_cm-1": 140, "symmetry": "A′ (⊥ b)", "relative_intensity": 3, "raman_active": true, "kinetic_energy": "Cu 50%, Te 44%", "motion": "stretches Cu–Te"}, {"frequency_cm-1": 144, "symmetry": "A′ (⊥ b)", "relative_intensity": 11, "raman_active": true, "kinetic_energy": "Cu 61%, Te 31%", "motion": "stretches Cu–Te"}, {"frequency_cm-1": 150, "symmetry": "A″ (∥ b)", "relative_intensity": 50, "raman_active": true, "kinetic_energy": "Te 54%, In 46%"}, {"frequency_cm-1": 171, "symmetry": "A′ (⊥ b)", "relative_intensity": 41, "raman_active": true, "kinetic_energy": "Te 48%, In 48%"}, {"frequency_cm-1": 174, "symmetry": "A″ (∥ b)", "relative_intensity": 8, "raman_active": true, "kinetic_energy": "Cu 61%, Te 39%", "motion": "stretches Cu–Te"}, {"frequency_cm-1": 180, "symmetry": "A′ (⊥ b)", "relative_intensity": 37, "raman_active": true, "kinetic_energy": "In 52%, Te 47%"}, {"frequency_cm-1": 240, "symmetry": "A′ (⊥ b)", "relative_intensity": 94, "raman_active": true, "kinetic_energy": "Mg 87%"}, {"frequency_cm-1": 245, "symmetry": "A″ (∥ b)", "relative_intensity": 73, "raman_active": true, "kinetic_energy": "Mg 83%, Te 17%"}, {"frequency_cm-1": 265, "symmetry": "A′ (⊥ b)", "relative_intensity": 100, "raman_active": true, "kinetic_energy": "Mg 89%"}]}, "ground_state": {"method": "r²SCAN+rVV10", "program": "dft", "energy_above_hull_meV_per_atom": 27, "magnetic_order": "none"}, "notes_on_the_results": {"notes": ["The second strongest line, at 240 cm⁻¹, is 94% as strong as the strongest, so a small error could make them change places.", "The Born charges, as means over directions and each element's atoms, are 0.86 for Cu, 1.95 for Mg, 2.66 for In and −1.82 for Te. A line's dipole needn't follow from the mean Born charges, since their principal values run from −2.38 to −1.08 for Te."]}, "run_times": {"this_property": ["r²SCAN+rVV10 finite-difference Γ-point phonons with their ground state (6 atoms, 135 k-points): 85 s on 16 vCPUs (AMD EPYC).", "r²SCAN DFPT permittivity and Born charges with their ground state (6 atoms, 135 k-points, further k-points of its own for the field's response): 55 s on 16 vCPUs (AMD EPYC).", "Together these used 37 vCPU-minutes."]}}